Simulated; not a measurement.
{"material": "amorphous SiO₂/largely crystalline HfO₂ with an oxide layer of 75% Y and 25% Sr", "family": "dipole layers between amorphous silica and largely crystalline hafnia", "design": {"dopant": "Sr", "codopant": "Y", "share": 75}, "added_cations_1e14_per_cm2": {"Sr": 1.81, "Y": 5.44}, "method": "Learned potentials made this structure. NEP89 quenched the two films, and PET-MAD relaxed them, and then, with every mass set to 25 u, melted the middle of the stack at 5000 K, held it at 3200 K for 4.5 ps, cooled it to 1400 K in 9 ps and then to 100 K, and relaxed it. r²SCAN at 500 eV (PAW, Γ point, dipole correction) then relaxed it for up to 12 steps, towards 0.12 eV/Å. Atoms tagged 0 stayed where the potentials put them, and those tagged 2 moved as one body. The undoped stacks' and crystalline oxides' values were calculated beforehand in the DFT code, with the same PAW files. A threshold shift is the vacuum step of a blank, which is the same stack with a layer of HfO₂, less this stack's.", "check_against_measurements": "This method missed its check: for six elements, differences between mean shifts were 0.32 V off, where 0.25 was allowed and predicting no change gives 0.44. That supports a large change's direction, and not its size. The other quantities are unchecked. Measured with Sr alone, in other stacks: the most negative of five caps of unknown dose (Kirsch et al., Applied Physics Letters, 2008), whose shifts were 0.25 to 0.6 V in size (Sivasubramani et al., VLSI Symposium 2007). Measured with Y alone, in other stacks: −0.14 V for 0.1 nm of its oxide, and −0.22 V for 0.7 nm (Zheng et al., IEEE Transactions on Electron Devices, 2022).", "limits": "There is no silicon channel, gate metal or fixed charge, and the layer was put at the interface by hand. The potentials have no explicit long-range electrostatics. PET-MAD's energies favour large dipoles more than r²SCAN's do, so it probably exaggerates differences between layers. The slab's free faces can set its gap. The melt's height is fixed by an assumed volume for each oxide, which the added thickness mostly repeats.", "note": "This is one small glass. Its step scatters from glass to glass by 0.6 to 1.2 V, depending on the layer, so only the mean of many is a prediction. A state's shares are as the DFT code divides it among the atoms, and another division would give other shares.", "zero_of_the_shifts": "The blank only adds HfO₂ to HfO₂, which should shift nothing, yet its vacuum step lies 0.26 ± 0.05 V from that of the stack with no layer, for an unknown cause. So the zero of these shifts is unsure by about that much, and those from the blank were mostly more negative than the measured ones.", "threshold_shift_of_all_cells_V": {"mean": -0.587, "standard_error": 0.08, "cells": 128, "mean_from_the_stack_with_no_layer": -0.322}, "r2SCAN": {"vacuum_step_hafnia_less_silica_eV": -0.33, "slab_gap_eV": 3.89, "highest_filled_state_shares": {"O": 0.95, "Si": 0.0, "Hf": 0.04, "Y": 0.01, "Sr": 0.0}, "lowest_empty_state_shares": {"O": 0.54, "Si": 0.01, "Hf": 0.4, "Y": 0.04, "Sr": 0.02}, "threshold_shift_V": -0.668, "largest_force_left_eV_per_angstrom": 0.071, "dopants": {"Sr": {"effective_coordination_number": 5.27, "oxygen_bond_angstrom": 2.563, "share_of_its_oxygens_on_Si": 0.73, "share_of_its_oxygens_on_Hf": 0.36}, "Y": {"effective_coordination_number": 5.78, "oxygen_bond_angstrom": 2.289, "share_of_its_oxygens_on_Si": 0.26, "share_of_its_oxygens_on_Hf": 0.84}}, "Si_O_Si_bridges": 43, "oxygens_on_one_Si": 10, "O_O_bonds": 0}, "structure_from_the_learned_potentials": {"cell_angstrom": [10.5, 10.5, 29.0], "elements": "O O Si Si Si Si O Si O O O Si O O O O O O O O Si Si Si Si O O O O O O O Si O O O O O O Si O Si O O O Si Si Si Si O O Si Si Si O O O Si O O O O O O Si Si Si O O O O O O Hf O O O Hf O Hf O O Hf Hf O Hf O O O O Hf O Hf Hf O O O O O O O O O O O O O O O O Hf O O Hf Hf O Hf O O O O Hf Hf Hf O Hf Hf Hf Hf O O O O O O Hf O O O O Hf Hf O O Hf O Y Y O O Y O Y Y Y O Sr O O O O O O Sr", "tags": "0100001111100111010100100100001000100110110110111110111110110001001100001121112222212221222111221122212121111112122221121212122112112221121121211111111111111111111", "positions_angstrom": [[1.488, 1.186, 6.805], [3.446, 1.138, 9.958], [5.208, 3.607, 6.149], [2.001, 6.512, 8.37], [0.108, 1.765, 7.5], [2.524, 10.424, 6.579], [8.79, 2.958, 10.921], [9.251, 0.674, 14.797], [2.187, 3.413, 10.898], [2.54, 1.733, 12.97], [4.913, 1.12, 14.029], [10.142, 4.735, 7.799], [2.964, 9.984, 8.098], [9.563, 8.215, 10.299], [4.713, 9.467, 9.987], [0.191, 10.448, 14.662], [0.076, 7.246, 5.006], [8.371, 8.063, 12.679], [6.92, 10.474, 6.018], [6.011, 9.278, 12.473], [5.449, 0.636, 6.352], [6.545, 5.991, 6.291], [3.6, 4.198, 11.126], [3.738, 6.014, 6.014], [5.057, 3.62, 7.766], [6.746, 4.202, 9.926], [7.717, 6.801, 5.535], [5.443, 2.107, 5.672], [2.614, 6.814, 5.181], [1.752, 9.341, 5.647], [2.421, 7.184, 9.8], [5.653, 4.68, 8.829], [9.348, 0.839, 6.99], [1.266, 7.563, 7.374], [7.112, 8.538, 10.33], [9.539, 5.99, 6.979], [3.376, 6.123, 7.599], [4.927, 7.223, 11.081], [8.29, 4.415, 10.325], [9.103, 8.836, 6.12], [5.672, 8.658, 10.98], [0.059, 1.732, 9.124], [10.342, 3.314, 7.019], [0.354, 1.576, 11.625], [4.064, 2.336, 13.42], [9.23, 7.217, 5.935], [1.45, 2.704, 12.156], [7.423, 9.176, 13.396], [4.341, 4.79, 9.824], [9.112, 4.495, 8.966], [9.658, 1.666, 10.49], [4.172, 0.146, 8.977], [3.294, 7.102, 11.219], [8.209, 0.099, 13.622], [8.531, 5.771, 11.186], [2.808, 8.256, 12.211], [9.301, 7.182, 11.64], [7.96, 9.428, 8.215], [0.986, 3.766, 13.257], [8.841, 0.251, 10.388], [6.523, 4.466, 5.723], [3.907, 4.44, 5.586], [3.986, 0.092, 5.832], [8.414, 9.275, 9.768], [1.427, 7.761, 5.757], [8.323, 10.082, 6.788], [4.499, 3.298, 12.148], [3.044, 5.597, 11.838], [5.176, 6.732, 5.824], [1.083, 5.178, 8.41], [6.45, 5.825, 7.941], [5.37, 0.556, 7.971], [9.179, 6.156, 18.512], [2.738, 1.14, 16.328], [7.45, 4.148, 22.172], [1.971, 4.74, 15.782], [4.842, 9.62, 18.826], [9.243, 5.121, 20.272], [7.451, 7.929, 23.551], [0.455, 6.682, 21.97], [3.95, 4.154, 22.182], [5.701, 5.265, 22.455], [3.949, 7.932, 23.557], [9.317, 10.316, 20.396], [5.701, 0.02, 22.464], [0.45, 4.153, 22.181], [9.2, 1.383, 23.944], [5.62, 6.565, 16.146], [2.199, 1.388, 23.951], [3.95, 2.684, 23.575], [5.701, 1.385, 23.942], [0.249, 9.066, 19.827], [6.888, 7.422, 20.069], [4.289, 4.046, 19.044], [2.201, 9.08, 23.988], [2.2, 3.832, 23.994], [6.996, 1.962, 17.603], [7.035, 6.329, 18.417], [9.197, 3.828, 23.993], [0.453, 9.407, 22.172], [3.943, 1.435, 21.988], [0.485, 7.531, 18.364], [2.199, 6.638, 23.935], [4.069, 1.051, 18.438], [7.449, 1.43, 21.986], [8.872, 7.734, 19.82], [2.209, 2.358, 19.688], [4.726, 7.82, 19.605], [5.802, 5.578, 20.392], [4.152, 5.21, 15.84], [0.262, 4.941, 18.02], [3.938, 6.683, 21.971], [6.433, 4.061, 18.377], [0.452, 7.93, 23.556], [5.702, 9.076, 23.983], [2.2, 0.026, 22.469], [7.45, 9.403, 22.165], [3.395, 6.169, 17.662], [8.277, 4.319, 17.492], [3.949, 9.407, 22.172], [6.759, 7.999, 16.737], [0.45, 2.683, 23.576], [4.273, 2.263, 20.052], [9.202, 6.633, 23.923], [1.884, 1.022, 18.201], [9.2, 5.264, 22.455], [2.2, 5.27, 22.46], [3.874, 5.897, 19.705], [5.529, 0.266, 20.359], [5.704, 3.83, 23.994], [8.708, 0.263, 16.298], [1.051, 7.323, 15.554], [5.699, 6.636, 23.922], [0.452, 1.435, 21.989], [7.45, 2.681, 23.572], [2.14, 5.277, 20.365], [9.273, 2.272, 19.116], [9.199, 9.073, 23.981], [5.094, 9.531, 16.819], [1.485, 6.192, 17.14], [9.202, 0.02, 22.464], [6.236, 2.793, 19.928], [7.449, 6.677, 21.968], [8.967, 2.437, 17.147], [5.374, 3.768, 16.705], [0.386, 3.643, 19.85], [4.95, 1.573, 16.262], [9.487, 2.291, 15.01], [3.615, 6.416, 14.388], [7.599, 1.001, 19.677], [3.802, 3.313, 14.701], [10.284, 8.978, 16.348], [1.412, 2.56, 15.264], [1.574, 5.985, 13.745], [2.067, 10.038, 20.058], [4.265, 8.748, 14.386], [0.172, 6.83, 12.328], [6.85, 8.684, 14.813], [0.434, 10.112, 18.086], [8.704, 7.538, 16.813], [6.804, 9.105, 18.717], [0.592, 2.312, 17.288], [1.876, 10.075, 10.895]]}, "structure_after_r2SCAN": {"cell_angstrom": [10.5, 10.5, 29.0], "elements": "O O Si Si Si Si O Si O O O Si O O O O O O O O Si Si Si Si O O O O O O O Si O O O O O O Si O Si O O O Si Si Si Si O O Si Si Si O O O Si O O O O O O Si Si Si O O O O O O Hf O O O Hf O Hf O O Hf Hf O Hf O O O O Hf O Hf Hf O O O O O O O O O O O O O O O O Hf O O Hf Hf O Hf O O O O Hf Hf Hf O Hf Hf Hf Hf O O O O O O Hf O O O O Hf Hf O O Hf O Y Y O O Y O Y Y Y O Sr O O O O O O Sr", "tags": "0100001111100111010100100100001000100110110110111110111110110001001100001121112222212221222111221122212121111112122221121212122112112221121121211111111111111111111", "positions_angstrom": [[1.488, 1.186, 6.805], [3.5, 1.192, 9.931], [5.208, 3.607, 6.149], [2.001, 6.512, 8.37], [0.108, 1.765, 7.5], [2.524, 10.424, 6.579], [8.762, 2.898, 10.889], [8.987, 0.517, 14.706], [2.088, 3.334, 10.836], [2.442, 1.58, 12.828], [4.779, 1.007, 13.977], [10.142, 4.735, 7.799], [2.964, 9.984, 8.098], [9.437, 8.141, 10.28], [4.587, 9.431, 9.999], [-0.06, 10.316, 14.599], [0.076, 7.246, 5.006], [8.219, 7.941, 12.648], [6.92, 10.474, 6.018], [5.839, 9.124, 12.449], [5.449, 0.636, 6.352], [6.545, 5.991, 6.291], [3.514, 4.11, 11.076], [3.738, 6.014, 6.014], [5.057, 3.62, 7.766], [6.738, 4.148, 9.894], [7.717, 6.801, 5.535], [5.443, 2.107, 5.672], [2.614, 6.814, 5.181], [1.752, 9.341, 5.647], [2.365, 7.178, 9.794], [5.653, 4.68, 8.829], [9.348, 0.839, 6.99], [1.266, 7.563, 7.374], [6.987, 8.526, 10.273], [9.539, 5.99, 6.979], [3.376, 6.123, 7.599], [4.846, 7.112, 10.989], [8.274, 4.357, 10.309], [9.103, 8.836, 6.12], [5.552, 8.567, 10.939], [0.013, 1.693, 9.111], [10.342, 3.314, 7.019], [0.282, 1.44, 11.572], [3.921, 2.208, 13.369], [9.23, 7.217, 5.935], [1.357, 2.587, 12.072], [7.235, 9.024, 13.362], [4.321, 4.721, 9.818], [9.112, 4.484, 8.964], [9.592, 1.584, 10.458], [4.172, 0.146, 8.977], [3.218, 7.009, 11.205], [7.983, -0.037, 13.512], [8.461, 5.695, 11.191], [2.797, 8.173, 12.206], [9.199, 7.123, 11.613], [7.96, 9.428, 8.215], [0.796, 3.579, 13.177], [8.739, 0.205, 10.374], [6.523, 4.466, 5.723], [3.907, 4.44, 5.586], [3.986, 0.092, 5.832], [8.327, 9.23, 9.77], [1.427, 7.761, 5.757], [8.323, 10.082, 6.788], [4.375, 3.224, 12.143], [2.921, 5.502, 11.763], [5.176, 6.732, 5.824], [1.083, 5.178, 8.41], [6.45, 5.825, 7.941], [5.37, 0.556, 7.971], [8.775, 5.837, 18.373], [2.383, 0.935, 16.218], [6.994, 3.715, 22.009], [1.666, 4.492, 15.71], [4.418, 9.279, 18.7], [8.775, 4.741, 20.099], [6.995, 7.496, 23.388], [-0.001, 6.249, 21.807], [3.494, 3.721, 22.019], [5.245, 4.832, 22.292], [3.492, 7.499, 23.394], [8.867, 9.949, 20.228], [5.245, -0.412, 22.301], [-0.006, 3.72, 22.018], [8.744, 0.95, 23.781], [5.262, 6.414, 15.972], [1.743, 0.955, 23.788], [3.494, 2.251, 23.412], [5.244, 0.952, 23.778], [-0.171, 8.731, 19.697], [6.488, 7.103, 19.961], [3.838, 3.705, 18.928], [1.744, 8.647, 23.825], [1.744, 3.4, 23.831], [6.588, 1.652, 17.483], [6.632, 6.071, 18.265], [8.741, 3.395, 23.83], [-0.003, 8.974, 22.008], [3.487, 1.002, 21.825], [0.108, 7.204, 18.285], [1.743, 6.205, 23.772], [3.656, 0.717, 18.333], [6.993, 0.997, 21.823], [8.459, 7.389, 19.713], [1.781, 2.002, 19.588], [4.344, 7.482, 19.51], [5.405, 5.186, 20.196], [3.826, 4.981, 15.785], [-0.159, 4.629, 17.84], [3.482, 6.25, 21.808], [6.035, 3.816, 18.39], [-0.004, 7.497, 23.393], [5.246, 8.643, 23.82], [1.744, -0.407, 22.306], [6.994, 8.97, 22.002], [3.036, 5.929, 17.572], [7.851, 4.037, 17.411], [3.493, 8.974, 22.008], [6.446, 7.753, 16.674], [-0.006, 2.25, 23.413], [3.826, 1.923, 19.95], [8.746, 6.2, 23.76], [1.488, 0.72, 18.065], [8.744, 4.831, 22.292], [1.744, 4.837, 22.297], [3.446, 5.563, 19.595], [5.095, -0.107, 20.223], [5.247, 3.397, 23.831], [8.403, 0.06, 16.174], [0.709, 7.052, 15.485], [5.242, 6.203, 23.759], [-0.004, 1.002, 21.826], [6.994, 2.248, 23.409], [1.698, 4.91, 20.195], [8.837, 1.945, 18.99], [8.743, 8.64, 23.818], [4.738, 9.252, 16.708], [1.112, 5.906, 17.066], [8.746, -0.413, 22.301], [5.784, 2.439, 19.834], [6.993, 6.244, 21.804], [8.544, 2.166, 17.045], [5.044, 3.59, 16.674], [-0.028, 3.305, 19.662], [4.618, 1.377, 16.21], [9.178, 2.129, 14.922], [3.303, 6.162, 14.304], [7.157, 0.654, 19.528], [3.528, 3.123, 14.649], [9.938, 8.709, 16.193], [1.067, 2.334, 15.203], [1.307, 5.766, 13.698], [1.653, 9.666, 19.976], [4.117, 8.412, 14.375], [0.089, 6.805, 12.269], [6.692, 8.503, 14.774], [0.076, 9.782, 17.946], [8.384, 7.264, 16.718], [6.407, 8.801, 18.616], [0.208, 2.038, 17.222], [2.014, 10.09, 11.007]]}, "run_times": ["melt and quench of 2 cells with the learned potential PET-MAD, 64 runs (163 atoms): 2,223 to 6,086 s each on 4 vCPUs (AMD EPYC, Intel Xeon).", "r²SCAN relaxation, 128 runs (163 atoms): 107 to 1,267 s each on 16 vCPUs (AMD EPYC, Intel Xeon).", "HSE06 single point, 4 runs (163 atoms): 440 to 743 s each on 16 vCPUs (AMD EPYC)."]}